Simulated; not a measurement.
{"formula": "W3MoSe6S2", "space_group": "P3m1", "property": "electronic permittivity and Born charges", "method": {"name": "HSE06 perturbation theory, with the ions held, on the structure from r²SCAN+rVV10", "program": "dft", "known_error": "In our tests of HSE06 on 19 crystals without moments, the electronic permittivity was typically 2% from the measured one, and at worst 35% too low."}, "notes": ["The indices and the reflectance, at normal incidence, hold well below the gap and above the vibrations, and the polarisability is by Clausius and Mossotti's relation. A single permittivity is a mean over directions, and the single index and the reflectance follow from the mean electronic permittivity. The principal indices are listed lowest first, and the birefringence is their spread.", "Tensors have x along a and y in the plane of a and b, and a Born tensor is that of the atom at its site's listed position, with a row for each direction of the field. An element's sites are numbered in the structure's order.", "The structure's stability wasn't tested in HSE06.", "The values leave out spin–orbit coupling."], "caution": "Some of these results are doubtful; see the notes after them.", "structure": {"cell": {"a": 3.266, "c": 25.963}, "sites": [["W", "1a", 0, 0, 0], ["W", "1a", 0, 0, 0.5003], ["W", "1b", "1/3", "2/3", 0.2459], ["Mo", "1b", "1/3", "2/3", 0.7543], ["Se", "1a", 0, 0, 0.1813], ["Se", "1a", 0, 0, 0.3105], ["Se", "1a", 0, 0, 0.69], ["Se", "1a", 0, 0, 0.8187], ["Se", "1b", "1/3", "2/3", 0.4357], ["Se", "1b", "1/3", "2/3", 0.565], ["S", "1b", "1/3", "2/3", 0.059], ["S", "1b", "1/3", "2/3", 0.941]], "relaxed_in": "r²SCAN+rVV10", "starting_structure": "a calculated one from the Alexandria database"}, "values": {"electronic_permittivity": 11.4, "refractive_index": 3.38, "principal_refractive_indices": [2.435, 3.762, 3.762], "birefringence": 1.326, "reflectance_below_the_gap": 0.295, "electronic_polarisability_Å3_per_formula_unit": 44.4, "electronic_permittivity_tensor": [[14.1, 0, 0], [0, 14.1, 0], [0, 0, 5.93]], "born_charges_e": [{"site": "W1", "mean": -0.45, "tensor": [[-0.46, 0, 0], [0, -0.46, 0], [0, 0, -0.43]]}, {"site": "W2", "mean": -1.02, "tensor": [[-1.25, 0, 0], [0, -1.25, 0], [0, 0, -0.56]]}, {"site": "W3", "mean": -1.01, "tensor": [[-1.24, 0, 0], [0, -1.24, 0], [0, 0, -0.55]]}, {"site": "Mo", "mean": -1.44, "tensor": [[-1.82, 0, 0], [0, -1.82, 0], [0, 0, -0.66]]}, {"site": "Se1", "mean": 0.5, "tensor": [[0.62, 0, 0], [0, 0.62, 0], [0, 0, 0.26]]}, {"site": "Se2", "mean": 0.51, "tensor": [[0.62, 0, 0], [0, 0.62, 0], [0, 0, 0.28]]}, {"site": "Se3", "mean": 0.72, "tensor": [[0.91, 0, 0], [0, 0.91, 0], [0, 0, 0.35]]}, {"site": "Se4", "mean": 0.71, "tensor": [[0.91, 0, 0], [0, 0.91, 0], [0, 0, 0.32]]}, {"site": "Se5", "mean": 0.51, "tensor": [[0.62, 0, 0], [0, 0.62, 0], [0, 0, 0.28]]}, {"site": "Se6", "mean": 0.5, "tensor": [[0.62, 0, 0], [0, 0.62, 0], [0, 0, 0.27]]}, {"site": "S1", "mean": 0.23}, {"site": "S2", "mean": 0.23, "tensor": [[0.23, 0, 0], [0, 0.23, 0], [0, 0, 0.22]]}]}, "ground_state": {"method": "r²SCAN+rVV10", "program": "dft", "energy_above_hull_meV_per_atom": 12, "magnetic_order": "none"}, "notes_on_the_results": {"notes": ["Those differ slightly, which adds to the error of any difference between the runs, and can by itself fail a check.", "The field's k-mesh was a little too coarse. So HSE06's response is corrected by two thirds of the change that r²SCAN shows from that mesh to a converged one, since HSE06's electronic permittivity changed by about that share in our tests. Uncorrected, the mean electronic permittivity is 11.30.", "Where the gap without exact exchange is narrow or closed, as it is here, HSE06's electronic permittivity can be far off.", "The remaining notes are on the crystal's structure and ground state.", "At its size, the gap in r²SCAN+rVV10 is typically 20 to 40% too narrow, by our tests, and can be under half the real one."]}, "run_times": {"this_property": ["HSE06 single point (12 atoms, 49 k-points): 29 s on 16 vCPUs (AMD EPYC).", "HSE06 DFPT permittivity and Born charges with their ground state (12 atoms, 49 k-points): 6.8 min on 32 vCPUs (AMD EPYC).", "r²SCAN DFPT permittivity and Born charges with their ground state (12 atoms, 49 k-points): 52 s on 16 vCPUs (AMD EPYC).", "r²SCAN DFPT permittivity and Born charges with their ground state (12 atoms, 225 k-points, further k-points of its own for the field's response): 70 s on 16 vCPUs (AMD EPYC).", "Together these used 4.3 vCPU-hours."]}}